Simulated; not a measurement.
{"step": "Ru(EtCp)2* + O* → Ru(cyclo[C(CH2CH2)CHCHCHCH])(EtCp)* + OH*", "abbreviations": {"EtCp": "ethylcyclopentadienyl, C7H9"}, "face": "Ru(10-11)", "about": "Part of a network of reactions for the thermal atomic layer deposition of Ru on itself. The slab was cut from the crystal at rev-vdW-DF2's lattice (a = 2.711, c = 4.276 Å), and is 6.5 Å thick, with its lowest 50% of atoms held. In rev-vdW-DF2 its surface energy is 10% above that of the lowest face that was tried, (0001). In rev-vdW-DF2's tests of this slab with Cl, CO and an adatom, a finer k-mesh than the energies' moved an energy of adsorption by up to 0.02 eV (1.0%), a wider cell (where the site was the same) by 0.008 eV (0.4%), and more held layers by 0.09 eV (4.8%), where the percentages are of those energies' mean size.", "method": "Plane-wave PAW DFT in our DFT code. rev-vdW-DF2 made the structures and vibrations, from starts that learned potentials proposed, and r²SCAN+rVV10, optB88-vdW and RPBE are single points on those structures. optB88-vdW is close kin to rev-vdW-DF2, so their agreement shows little, and RPBE has no dispersion, so it binds large fragments too weakly. A star marks what is adsorbed. Each fragment is alone in its cell on a clean face, where a film that grows is crowded and rough. Energies are electronic, with no zero-point energy unless they say so. The slab is Ru96, with its lowest 48 atoms held, in a cell of 1.59 nm² by 25 Å, with a dipole correction. Its k-mesh is 2×2 shifted for structures and 2×2 shifted for energies, which are extrapolated from a Gaussian smearing of 0.2 eV. Each energy had a search for lower electronic states. rev-vdW-DF2's also tested for a magnet, and the other methods have spin only where it found one. Wavenumbers are with the slab held still, so by the reduced mass the stretch of a bond to one of its atoms is too low, by up to about half where that atom is much the lighter. Reactants and products are each at their lowest found, and apart, from runs that aren't among those timed here. For a metal complex that any cycle doses, a whole silane, H2, O2, O3 and N2O, that is only among the forms in which it lands from the gas. Atoms count as bonded within 1.22 times the sum of their covalent radii plus 0.1 Å, and hollows of different stacking aren't told apart.", "search": "The learned potential PET-MAD began 18 scans and 40 guesses with the bonds half made, and refined the lowest, which it also tried at 24 other places. Another learned potential climbed from 32 copies of the lowest tops. DFT tried 2 of the lowest paths, and a lower one may exist. Moves between sites and conformers are taken to be faster than the step. One calculator jumped between all these structures, which is the likely cause of any warning on its trajectory's energy.", "known_errors": ["Against 15 barriers of small molecules on Ru, Rh, Ir and NiAl, derived from measurements (three are those of functionals that match molecular beams, one of them RPBE), the mean absolute error was 0.41 eV (46% of the mean size) in rev-vdW-DF2, 0.50 (55%) in r²SCAN+rVV10, 0.35 (39%) in optB88-vdW and 0.16 (18%) in RPBE. On average rev-vdW-DF2 put the 7 from the gas 0.56 eV (77%) too low, the 5 splittings on the surface 0.29 eV (31%) too low and the 3 recombinations 0.28 eV (22%) too high. In rev-vdW-DF2, 29 differences between them of over 0.2 eV (0.87 on average) were 58% off, and 86% had the right sign. So rev-vdW-DF2 missed our pass mark (0.2 eV and 25%, with differences under 50% off and 85% right in sign). RPBE met it. Trends between faces are barely tested. No measured case had a halogen, a precursor or a large ligand, or was on Mo or a silicide.", "In all 26 whole reactions that were checked against tabulated enthalpies (of metal halides, carbonyls and RuO₄), all four methods put the way from the gaseous precursor to the film too far uphill, by a mean 1.6 to 1.9 eV a molecule (47% to 57% of the mean size). Their spread doesn't show this error, and how it's shared among the steps is unknown.", "A random 162 steps were searched again on PET-MAD alone, about three times as hard and from another seed. In rev-vdW-DF2 its top was over 0.1 eV lower (about 14% of a typical barrier) in 24, and that much higher in 11. Only 10 of the lower ones were converged saddles that lead to the products, and those were at most 0.5 eV lower.", "As a test of the program alone, VASP made r²SCAN+rVV10 single points on the same structures for 1099 steps of smaller fragments without spin. Its barriers differed from our DFT code's by a mean 0.004 eV (0.6% of their mean size), and by at most 0.03."], "outcome": "The top is a saddle that was converged on DFT's forces, with a negative curvature along its mode. DFT relaxations from its two sides gave the structures before and after it. Those could stop at 0.05 eV/Å, so either may be a shelf and no true minimum.", "top_above_the_reactants_eV": {"rev-vdW-DF2": 1.56, "r²SCAN+rVV10": 1.57, "optB88-vdW": 1.64, "RPBE": 1.9, "range": "0.34 eV, 20% of their mean size (0.08 eV without RPBE)"}, "reaction_energy_eV": {"rev-vdW-DF2": -1.96, "r²SCAN+rVV10": -2.14, "optB88-vdW": -1.8, "RPBE": -0.91, "range": "1.23 eV, 72% of their mean size (0.34 eV without RPBE)", "signs": "agree"}, "rates": {"about": "By transition-state theory, at kT/h over the highest in free energy of the top and the two sides, with no tunnelling, diffusion or count of equivalent paths. Where two fragments meet, a constant is per site, and is to be multiplied by both coverages. The adsorbate's atoms vibrate harmonically on a rigid slab, with imaginary modes and those under 50 cm⁻¹ raised to that, which understates the entropy of what is loosely bound.", "°C": [200, 300, 400], "forward": {"rev-vdW-DF2_zero_point_change_to_the_top_eV": -0.17, "rev-vdW-DF2_prefactor_over_the_top_at_300_°C_per_s": "7.6e+11", "log10_rate_constant_per_s": {"rev-vdW-DF2": [-3.0, -0.4, 1.4], "r²SCAN+rVV10": [-3.1, -0.5, 1.4], "optB88-vdW": [-3.8, -1.0, 0.9], "RPBE": [-6.6, -3.4, -1.1], "range": [3.6, 3.0, 2.5], "range_without_RPBE": [0.8, 0.6, 0.5]}}, "backward": {"rev-vdW-DF2_zero_point_change_to_the_top_eV": -0.1, "rev-vdW-DF2_prefactor_over_the_top_at_300_°C_per_s": "4.3e+12", "log10_rate_constant_per_s": {"rev-vdW-DF2": [-23.8, -17.5, -13.0], "r²SCAN+rVV10": [-25.9, -19.2, -14.4], "optB88-vdW": [-22.9, -16.7, -12.4], "RPBE": [-16.2, -11.2, -7.7], "range": [9.7, 8.0, 6.7], "range_without_RPBE": [3.0, 2.5, 2.0]}}}, "in_rev-vdW-DF2": {"apart": {"Ru(EtCp)2*": "C to 1 Ru (×2); C to 2 Ru (×2)", "O*": "O to 3 Ru", "Ru(cyclo[C(CH2CH2)CHCHCHCH])(EtCp)*": "Ru to 4 Ru; C to 1 Ru (×5); H to 1 Ru; C to 2 Ru", "OH*": "O to 3 Ru"}, "along_the_path": {"before": {"eV_against_the_top_on_the_structures_mesh": -1.03, "parting_C2–H5_Å": 1.1, "forming_H5–O34_Å": 2.54, "bonded": "C to 1 Ru (×2); C to 2 Ru (×2); H to 1 Ru; O to 2 Ru"}, "top": {"eV_against_the_top_on_the_structures_mesh": 0.0, "parting_C2–H5_Å": 1.45, "forming_H5–O34_Å": 1.22, "bonded": "C to 1 Ru (×3); C to 2 Ru (×2); H to 1 Ru (×2); O to 2 Ru"}, "after": {"eV_against_the_top_on_the_structures_mesh": -0.55, "parting_C2–H5_Å": 2.62, "forming_H5–O34_Å": 0.98, "bonded": "C to 1 Ru (×3); C to 2 Ru (×2); H to 1 Ru (×2); O to 2 Ru"}}, "at_the_top": {"bonds_to_the_slab_Å": {"C2–Ru(s)": [2.35], "C26–Ru(s)": [2.37], "C28–Ru(s)": [2.25, 2.32], "H29–Ru(s)": [1.97], "C30–Ru(s)": [2.26, 2.3], "H31–Ru(s)": [1.94], "C32–Ru(s)": [2.36], "O34–Ru(s)": [1.99, 2.01]}, "own_bonds_Å": {"C2–C6": 1.54, "Ru1–C9": 2.19, "C6–C9": 1.5, "Ru1–C10": 2.18, "C9–C10": 1.44, "Ru1–C12": 2.18, "C10–C12": 1.44, "Ru1–C14": 2.18, "C12–C14": 1.43, "Ru1–C16": 2.16, "C9–C16": 1.44, "C14–C16": 1.43, "C18–C22": 1.53, "Ru1–C25": 2.2, "C22–C25": 1.5, "Ru1–C26": 2.24, "C25–C26": 1.45, "Ru1–C28": 2.22, "C26–C28": 1.49, "C28–H29": 1.15, "Ru1–C30": 2.21, "C28–C30": 1.49, "C30–H31": 1.15, "Ru1–C32": 2.21, "C25–C32": 1.45, "C30–C32": 1.5, "H5–O34": 1.22}, "bader_charge_e": -0.96, "bader_charges_e": {"Ru1": 0.64, "C2": -0.31, "C6": 0.07, "C9": -0.08, "C10": -0.11, "C12": -0.1, "C14": -0.1, "C16": -0.11, "C18": 0.03, "C22": 0.07, "C25": -0.07, "C26": -0.19, "C28": -0.28, "C30": -0.28, "C32": -0.19, "O34": -0.94}, "work_function_eV": {"clean": 5.2, "with_it": 4.04}, "d_band_centre_of_the_bonded_atoms_when_clean_eV": -1.38, "largest_move_of_a_slab_atom_Å": 0.14, "wavenumbers_cm-1": "1432i 41 51 58 72 96 104 110 124 141 167 188 212 236 240 254 281 329 345 356 370 383 397 416 425 430 460 503 516 518 574 578 592 600 658 731 749 759 766 803 810 819 821 832 844 855 872 875 883 899 968 969 1003 1008 1026 1030 1041 1045 1056 1058 1069 1110 1123 1176 1183 1196 1200 1204 1236 1239 1264 1268 1287 1330 1340 1360 1362 1365 1374 1398 1410 1414 1443 1445 1455 2381 2444 2735 2846 2892 2928 2938 2953 2984 2998 3017 3123 3123 3125 3130 3138 3149", "structure_Å": "Ru1 0.00 0.00 3.69; C2 2.71 -2.45 2.40; H3 2.65 -1.36 2.15; H4 3.74 -2.59 2.78; H5 2.51 -3.68 1.67; C6 1.65 -2.80 3.46; H7 2.03 -3.64 4.07; H8 0.74 -3.20 2.97; C9 1.22 -1.68 4.38; C10 1.90 -0.45 4.66; H11 2.87 -0.15 4.26; C12 1.09 0.33 5.55; H13 1.34 1.31 5.94; C14 -0.10 -0.41 5.83; H15 -0.92 -0.10 6.48; C16 -0.03 -1.64 5.10; H17 -0.78 -2.43 5.08; C18 -3.73 1.37 4.25; H19 -4.43 2.05 4.75; H20 -3.33 0.67 4.99; H21 -4.31 0.80 3.50; C22 -2.61 2.16 3.57; H23 -2.12 2.84 4.29; H24 -3.05 2.82 2.79; C25 -1.58 1.32 2.90; C26 -0.31 1.81 2.41; H27 0.16 2.73 2.74; C28 0.35 0.73 1.62; H29 1.49 0.58 1.69; C30 -0.59 -0.43 1.60; H31 -0.20 -1.52 1.67; C32 -1.79 -0.02 2.39; H33 -2.59 -0.69 2.69; O34 2.07 -4.78 1.38; Ru(s) 2.54 -2.04 0.10; Ru(s) -0.40 2.17 0.06; Ru(s) 1.66 0.43 -0.27; Ru(s) -0.10 -1.69 -0.26; Ru(s) -2.18 0.03 0.06; Ru(s) 2.77 -5.81 -0.17; Ru(s) 0.65 -4.20 0.08"}}, "notes": ["Ru(EtCp)2* is taken as it lands from the gas, with no full bond from its Ru to the slab. A form with one may be much lower, and may be the one in which it lands on another face.", "Whatever has over nine atoms other than H is in a wider cell than the rest. Each energy is taken against its own cell's clean slab."], "doubts": ["Some of these results are doubtful; see the notes after them."], "notes_on_the_results": {"doubts": ["Ru(cyclo[C(CH2CH2)CHCHCHCH])(EtCp)* has a ring that lies on the slab, and holds its Ru by only one carbon, so it's well on the way to splitting."]}, "run_times": ["a search for a fragment's poses with the learned potential PET-MAD (129 atoms): 1,584 s on 16 vCPUs (AMD EPYC).", "a search for a step's saddles with the learned potential PET-MAD (130 atoms): 4,003 s on 16 vCPUs (Intel Xeon).", "rev-vdW-DF2 search for a saddle and its ends in our DFT code, with the learned potential PET-MAD choosing the steps (130 atoms): 1,518 s on 16 vCPUs (AMD EPYC).", "rev-vdW-DF2 relaxation of a slab in our DFT code (96 atoms): 107 s on 16 vCPUs (Intel Xeon).", "rev-vdW-DF2 single point on a slab in our DFT code, with a search for lower electronic states, 3 runs (96 to 130 atoms): 45 to 724 s each on 16 vCPUs (AMD EPYC, Intel Xeon).", "r²SCAN+rVV10 single point on a slab in our DFT code, with a search for lower electronic states, 2 runs (96 to 130 atoms): 335 to 422 s each on 16 vCPUs (AMD EPYC, Intel Xeon).", "optB88-vdW single point on a slab in our DFT code, with a search for lower electronic states, 2 runs (96 to 130 atoms): 58 to 106 s each on 16 vCPUs (AMD EPYC).", "RPBE single point on a slab in our DFT code, with a search for lower electronic states, 2 runs (96 to 130 atoms): 39 to 159 s each on 16 vCPUs (AMD EPYC, Intel Xeon).", "searches for saddles and their ends with a learned potential, and not DFT (130 atoms): 19 s on one shared H100.", "rev-vdW-DF2 force constants of an adsorbate by finite differences in our DFT code, 6 runs (130 atoms): 1,430 to 4,016 s each on 16 vCPUs (AMD EPYC, Intel Xeon)."]}